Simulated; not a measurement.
{"formula": "Na4BeP2", "space_group": "R-3m", "property": "effective masses", "method": {"name": "r²SCAN without spin–orbit coupling or phonons, as the bare bands' conductivity masses, averaged over each edge's carriers at 300 K", "program": "The DFT code and BoltzTraP2 26.3.1", "known_error": "In our tests against HSE06 with spin–orbit coupling, r²SCAN's mean masses were 8% off for the electrons of 12 semiconductors and 13% off for the holes of nine, which were mostly too light."}, "notes": ["A carrier's mass is the harmonic mean over directions.", "The distance to the next band is the least at one k-point, among the states within 0.1 eV of the edge.", "Coordinates of k are in the reciprocal axes of the conventional cell.", "The remaining notes are on the crystal's structure and ground state.", "The gap in r²SCAN is typically 20 to 30% too narrow, by our tests."], "values": {"electron_mass_mₑ": 0.27, "electron_masses_by_direction_mₑ": {"in the ab plane": 0.24, "along c": 0.34}, "electron_density_of_states_mass_mₑ": 0.26, "effective_density_of_conduction_states_at_300_K_per_cm3": 3.4e+18, "conduction_bottom_at": "Γ", "distance_to_the_next_conduction_band_eV": 2.21, "hole_mass_mₑ": 1.6, "hole_masses_by_direction_mₑ": {"in the ab plane": 1.4, "along c": 2.6}, "hole_density_of_states_mass_mₑ": 3.7, "effective_density_of_valence_states_at_300_K_per_cm3": 1.8e+20, "valence_top_at": "zone-boundary point k = (0, 0, 1.5)", "distance_to_the_next_valence_band_eV": 0.0}, "structure": {"cell": {"a": 4.922, "c": 23.305}, "sites": [["Na", "6c", 0, 0, 0.2087], ["Na", "6c", 0, 0, 0.3879], ["Be", "3a", 0, 0, 0], ["P", "6c", 0, 0, 0.0848]], "relaxed_in": "r²SCAN", "starting_structure": "a calculated one, made by putting other elements into a structure from the Materials Project or the Crystallography Open Database and relaxing it with the learned potential PET-OMat"}, "ground_state": {"method": "r²SCAN", "program": "dft", "energy_above_hull_meV_per_atom": 9, "magnetic_order": "none"}, "notes_on_the_results": {"notes": ["Two bands meet at the valence top, to within 5 meV."]}, "run_times": {"this_property": ["r²SCAN single point with band energies, 3 runs (7 atoms, 64 k-points): from 4 s (bands at 1 k-point) to 9 s (bands at 197 k-points) on 4 vCPUs, summing to 18 s.", "r²SCAN single point with band energies, 4 runs (7 atoms, 64 k-points): from 6 s (bands at 320 k-points) to 10 s (bands at 212 k-points) on 16 vCPUs (Intel Xeon), summing to 33 s.", "BoltzTraP2, band interpolation and Boltzmann transport (7 atoms, 3 bands, 664 irreducible k-points): 20 s on 4 vCPUs (AMD EPYC).", "Together these used 11 vCPU-minutes."]}}